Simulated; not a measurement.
{"material": "A free film of rutile (P4₂/mnm) TiO2 with (100) faces, 3 layers of cations thick, at its crystal's own lattice, bare", "series": ["A free film of rutile (P4₂/mnm) TiO2 with (100) faces, at its crystal's own lattice, bare. What changes is the thickness.", "A free film of a compound in the phase rutile (P4₂/mnm) with (100) faces, 3 layers of cations thick, at its crystal's own lattice, bare. What changes is the compound."], "method": "Plane-wave PAW DFT in VASP 6.6.1, with static nuclei and a 600 eV cutoff, on a neutral periodic film of Ti3O6 with 14 Å of vacuum and a dipole correction. It was cut from the crystal's r²SCAN+rVV10 structure (indexed on a cell of 4.584, 4.584 and 2.951 Å at 90.0°, 90.0° and 90.0°), with a face of 2.951 × 4.584 Å at 90.0°. Energies are on a 3×2 k-mesh that is shifted off Γ. Levels are on a 4×4 one with Γ, which can miss a band's edge, and so are HSE06's energies, as differences from r²SCAN+rVV10's. One-shot HSE06 is HSE06's energy and levels on r²SCAN+rVV10's orbitals, without self-consistency. There is no vibrational energy, substrate or electrode. The learned potential PET-MAD, with an electrostatic term of ours, relaxed 129 arrangements of a face on 1 cut between the layers of cations, with the inside held, and then 10 whole films. With its steps, r²SCAN+rVV10 relaxed 1 structure. No larger cell was searched, and no other phase unless the film fell into it. Every atom was free, with no symmetry. The other functionals' values are single points on that structure and on its crystal's. By our own marks, a film keeps its phase if at most a twentieth of its middle layers' bonds break, as few are new, and as vectors they lie within 0.35 Å of the crystal's on average. A bond that moves by over 1.2 Å counts as broken.", "known_errors": ["r²SCAN+rVV10's bare surface energies, as means over Wulff shapes, against 17 measured on oxides, nearly all by calorimetry on powders: 28% off on average (our mark is 25%), and 7 are too large in size; the changes between them are 79% off (mark 50%), and 37 of 49 go the right way. This missed our marks. The measurements disagree too: monoclinic ZrO2 has 3.45 J/m² by its heat of solution (Radha et al., 2009), and 1.93 by that of adsorbing water (Drazin and Castro, 2015).", "r²SCAN+rVV10's shifts of the outer atoms, against 18 from diffraction on TiO2, Al2O3, MgO and ZnO: 64% off on average (our mark is 40%), and 12 are too large in size; 16 of 18 have the right sign. This missed our marks.", "The crystals' ionisation energies in HSE06, one-shot or self-consistent, against 9 from photoemission on oxides and GaN: 7% off on average (our mark is 10%), and 3 are too large in size; the changes between them are 71% off (mark 50%), and 24 of 27 go the right way. This missed our marks.", "A search with twice the effort, from another seed, found a lower form, by over 0.02 J/m², in 0 of 40 bare films that keep their phase. The largest gain was 0.00 J/m², or 0% of their mean surface energy.", "The records give the forms so found, but a film with no such start may have missed as much.", "In PBEsol, Quantum ESPRESSO's energies for each area differ from VASP's by 1.1% on average, in 82 of our bare films.", "On average over the 83 of our bare TiO2 films that had both, one-shot HSE06 differs from self-consistent HSE06 by 1.2% in the energy for each area, -0.04 eV (-0.4%) in the ionisation energy and +0.40 eV (+10.1%) in the gap.", "All these functionals put the anatase, brookite and α-PbO₂-type crystals under rutile, but calorimetry has the first two 27 and 7 meV per cation over it (Ranade et al., 2002), so comparisons of TiO2's phases are biased against rutile."], "thickness_at_the_crystal's_density_nm": 0.69, "r²SCAN+rVV10_phase": "Of the 12 bonds that its middle has as cut, it has broken 0, and it has made 0 new. As vectors they lie 0.21 Å from the crystal's. The coordination there is 6.0. So it keeps its phase.", "energies": {"about": "The film's energy over that of its crystal, for the area of its two faces, so it's their mean.", "surface_energy_J_per_m2": {"r²SCAN+rVV10": 1.261, "r²SCAN": 1.033, "PBEsol": 0.925, "LDA": 1.178, "one-shot HSE06": 0.878, "HSE06": 0.886, "spread_as_percent_of_the_main_value": 30}, "the_compound's_usual_phase": "rutile (P4₂/mnm)", "the_film's_energy_over_that_phase's_crystal_meV_per_cation": {"r²SCAN+rVV10": 709.8, "r²SCAN": 581.6, "PBEsol": 520.6, "LDA": 663.2, "one-shot HSE06": 494.2, "HSE06": 498.6}}, "r²SCAN+rVV10_stress": {"about": "The film's stress beyond its crystal's, as the mean of its two faces. It's positive where a face would shrink, and x is along the cell's first axis.", "surface_stress_N_per_m": {"xx": 2.4, "yy": -1.0, "xy": 0.05}}, "levels_eV": {"the_top's_vacuum_over_the_bottom's": {"r²SCAN+rVV10": 0.0, "r²SCAN": 0.0, "PBEsol": 0.0, "LDA": 0.0, "HSE06": 0.0}, "about_the_edges": "Against the vacuum beside each face. The film's own edges are its last filled and first empty levels, wherever in the film they lie. The crystal's edges are those of the bulk, placed by the mean potential at the middle layers' cations, so they leave out surface states and confinement.", "the_film's_own_edges": {"r²SCAN+rVV10": {"top": {"ionisation_energy": 8.11, "electron_affinity": 5.56}, "bottom": {"ionisation_energy": 8.11, "electron_affinity": 5.56}, "gap": 2.55}, "one-shot HSE06": {"top": {"ionisation_energy": 8.82, "electron_affinity": 4.64}, "bottom": {"ionisation_energy": 8.82, "electron_affinity": 4.64}, "gap": 4.18}, "HSE06": {"top": {"ionisation_energy": 8.88, "electron_affinity": 5.11}, "bottom": {"ionisation_energy": 8.88, "electron_affinity": 5.11}, "gap": 3.77}}, "the_crystal's_edges": {"r²SCAN+rVV10": {"top": {"ionisation_energy": 7.79, "electron_affinity": 5.59}, "bottom": {"ionisation_energy": 7.79, "electron_affinity": 5.59}, "gap": 2.2}, "one-shot HSE06": {"top": {"ionisation_energy": 8.48, "electron_affinity": 4.67}, "bottom": {"ionisation_energy": 8.48, "electron_affinity": 4.66}, "gap": 3.81}, "HSE06": {"top": {"ionisation_energy": 8.53, "electron_affinity": 5.15}, "bottom": {"ionisation_energy": 8.53, "electron_affinity": 5.15}, "gap": 3.38}}}, "r²SCAN+rVV10_structure": {"about": "Coordinations are Hoppe's effective ones, with their weighted bond lengths. An anion's charge is Bader's, with its hydrogens'. A face's anions are those down to 1.2 Å under its outer layer of cations.", "space_group_within_0.05_A": "P2/m", "its_cut_leaves_two_like_faces": true, "the_crystal": {"coordination": 6.0, "bond_A": 1.954, "bader_charge_e": 2.37, "anions": ["4 O on 3 cations at 1.95 Å, -1.18 e"]}, "layers_of_cations_from_the_top": {"coordination": [4.6, 6.0, 4.6], "bond_A": [1.895, 1.943, 1.895], "bader_charge_e": [2.28, 2.37, 2.28]}, "spacings_between_them_A": [2.248, 2.248], "their_changes_from_the_crystal's_percent": [-1.9, -1.9], "each_face's_anions_and_any_foreign_ones_inside": {"top": ["1 O on 2 cations at 1.84 Å, -1.06 e", "1 O on 3 cations at 1.99 Å, -1.22 e"], "bottom": ["1 O on 2 cations at 1.84 Å, -1.06 e", "1 O on 3 cations at 1.99 Å, -1.22 e"]}, "cell_A": [[2.951, 0.0, 0.0], [0.0, 4.584, 0.0], [0.0, 0.0, 20.4]], "fractional_positions": {"O": "0.4847 0.1313 0.6575; 0.4847 0.7583 0.5727; 0.9848 0.2809 0.5411; 0.9848 0.7123 0.4588; 0.4850 0.2350 0.4273; 0.4849 0.8617 0.3425", "Ti": "0.9846 0.0159 0.6102; 0.4848 0.4966 0.5000; 0.9848 0.9774 0.3898"}}, "run_times": ["a crystal's r²SCAN+rVV10 relaxation in VASP, with steps from PET-MAD, 2 runs (6 atoms): 218 to 370 s each on 8 vCPUs (AMD EPYC, Intel Xeon).", "a search of the faces with the learned potential PET-MAD, 2 runs (9 atoms): 72 to 91 s each on 16 vCPUs (AMD EPYC).", "a film's r²SCAN+rVV10 relaxation in VASP, with steps from PET-MAD (9 atoms): 155 s on 8 vCPUs (Intel Xeon).", "a film's single points in VASP, in r²SCAN+rVV10, r²SCAN, PBEsol and the LDA, with Bader's charges by critic2 (9 atoms): 234 s on 8 vCPUs (Intel Xeon).", "a film's one-shot HSE06 single point in VASP, after one in r²SCAN+rVV10 (9 atoms): 148 s on 8 vCPUs (AMD EPYC).", "a film's HSE06 single point in VASP, after one in r²SCAN+rVV10 (9 atoms): 1,045 s on 16 vCPUs (AMD EPYC).", "a crystal's single points in VASP, in r²SCAN+rVV10, r²SCAN, PBEsol and the LDA, with Bader's charges by critic2, 2 runs (6 atoms): 78 to 170 s each on 8 vCPUs (AMD EPYC, Intel Xeon).", "a crystal's one-shot HSE06 single point in VASP, after one in r²SCAN+rVV10, 2 runs (6 atoms): 182 to 351 s each on 8 vCPUs (AMD EPYC).", "a crystal's HSE06 single point in VASP, after one in r²SCAN+rVV10 (6 atoms): 1,736 s on 16 vCPUs (AMD EPYC).", "a crystal's HSE06 single point in VASP, after one in r²SCAN+rVV10 (6 atoms): 2,179 s on 32 vCPUs (AMD EPYC).", "a crystal's r²SCAN+rVV10 relaxation in VASP, with steps from PET-MAD, 2 runs (12 to 24 atoms): 394 to 976 s each on 16 vCPUs (AMD EPYC, Intel Xeon)."]}